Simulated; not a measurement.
{"formula": "TiNi0.25Cu0.75Si", "space_group": "Pnma", "property": "random alloy", "of": {"alloy": "TiNi1-xCuxSi", "x": 0.75}, "method": {"name": "r²SCAN on a special quasirandom cell of 60 atoms, at 0 K and without the entropy of mixing", "program": "The DFT code, and icet 4.0 for the arrangement", "known_error": "We have no test on such alloys, and in our tests on eight alloys of two metals, the mixing energy missed the measured or fitted one by 17 meV per atom on average, and by 48 in Cu–Au."}, "notes": ["Neither end member was found to have moments, and the cell was calculated without spin.", "The distances are means over each shared site's 4 nearest atoms."], "structure": {"cell": {"a": 6.16, "b": 3.71, "c": 7.055}, "sites": [["Ti", "4c", 0.0197, 0.25, 0.1828], [{"Ni": 0.25, "Cu": 0.75}, "4c", 0.1509, 0.25, 0.5652], ["Si", "4c", 0.2679, 0.25, 0.8821]], "relaxed_in": "r²SCAN", "starting_structure": "one between the relaxed TiNiSi and TiCuSi, both begun in the structure of TiNiSi, which is a measured one from the Crystallography Open Database"}, "values": {"mixing_energy_meV_per_atom": 6.0, "interaction_parameter_eV_per_shared_site": 0.097, "formation_energy_eV_per_atom": -0.639, "density_g_per_cm3": 5.7, "volume_Å3_per_atom": 13.44, "volume_above_vegards_law_percent": 0.1, "mean_nearest_neighbour_distances_Å": {"Ni–Si": 2.31, "Cu–Si": 2.35}}, "ground_state": {"method": "r²SCAN", "program": "dft", "energy_above_hull_meV_per_atom": 6}, "notes_on_the_results": {"notes": ["The mixing energy takes the end members on the cell's own k-points, and would be 6.0 meV per atom with them on their usual meshes. In our tests on small cells of metals, the k-points left errors of up to 4 meV per atom in the mixing energy.", "The structure is the supercell's average, in TiNiSi's symmetry, and the atoms lie up to 0.07 Å from its sites. A learned potential took the relaxation's first steps, and DFT finished it.", "The formation energy is relative to ω-Ti (lower in r²SCAN than its usual form), fcc Cu, ferromagnetic fcc Ni and diamond Si."]}, "run_times": {"this_property": ["r²SCAN single point, 5 runs (12 atoms): from 9 s (60 k-points, spin-polarised) to 21 s (224 k-points, spin-polarised, light settings) on 4 vCPUs (AMD EPYC), summing to 73 s.", "r²SCAN relaxation (12 atoms, 240 k-points, 6 steps): 10 s on 16 vCPUs (AMD EPYC).", "r²SCAN single point with band energies, 2 runs (12 atoms, 320 k-points): 9 s (bands at 255 k-points) and 18 s (bands at 765 k-points) on 16 vCPUs (AMD EPYC).", "r²SCAN single point with band energies, 2 runs (12 atoms, 320 k-points): 14 s (bands at 20 k-points) and 16 s (bands at 17 k-points) on 4 vCPUs (AMD EPYC).", "The learned potential PET-MAD, first guess at the structure, which DFT may not use (12 atoms): 13 s on 4 vCPUs (AMD EPYC).", "r²SCAN single point, 10 runs (12 atoms): from 9 s (224 k-points, light settings) to 30 s (224 k-points, spin-polarised, light settings) on 4 vCPUs (AMD EPYC), summing to 2.6 min.", "r²SCAN single point, 6 runs: from 9 s (12 atoms, 224 k-points, spin-polarised, light settings) to 2.6 min (60 atoms, 120 k-points) on 16 vCPUs (AMD EPYC), summing to 4.3 min.", "r²SCAN relaxation, 2 runs: 12 s (12 atoms, 240 k-points, 6 steps) and 1.9 min (60 atoms, 48 k-points, 5 steps) on 16 vCPUs (AMD EPYC).", "r²SCAN single point with band energies (12 atoms, 280 k-points, bands at 246 k-points): 11 s on 16 vCPUs (AMD EPYC).", "The learned potential PET-MAD, relaxations of the shaken end members, with the choice of their supercell (60 atoms): 34 s on 4 vCPUs (AMD EPYC).", "icet and the learned potential PET-MAD, search for a special quasirandom structure, and its relaxation to start DFT from (60 atoms): 34 s on 4 vCPUs (AMD EPYC).", "Together these used 2.3 vCPU-hours.", "Its runs, timed or not, include those on its pure end members."]}}